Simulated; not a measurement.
{"formula": "Li6CrO5Br", "space_group": "I-4m2", "property": "Bader charges", "method": {"name": "r²SCAN+U (U = 1 eV on Cr), with Bader's analysis of the density", "program": "our DFT code", "known_error": "In our tests on over 100 crystals, our DFT code's and VASP's mean charges of an element differed by 0.01 e in the median, and by about 0.3 e at most, in perchlorates, where our DFT code's match a calculation with all the electrons."}, "notes": ["Sites are numbered by element in the order of the structure's list, and are given only where an element's atoms differ by 0.05 e or more.", "A Bader charge is not an oxidation state: in a salt it's usually smaller, and in an alloy it also counts how the atoms share the space.", "Our own script averages the atoms' charges, and gives any maximum of the density on a bond between two like atoms of a non-metal or metalloid to those atoms.", "The remaining notes are on the crystal's structure and ground state.", "r²SCAN+U can choose the wrong magnetic order, or give one to a crystal that really has none.", "With a U, an order of the d orbitals can distort a crystal far more than it really does."], "caution": "The crystal's structure or ground state is in some doubt; see the notes after the results.", "values": {"mean_charges_e": {"Li": 0.9, "Cr": 2.07, "Br": -0.87, "O": -1.31}, "charges_of_unlike_sites_e": {"O1": -1.73, "O2": -1.21}, "mean_basin_volumes_Å3": {"Li": 3.2, "Cr": 7.4, "Br": 36.4, "O": 17.2}}, "structure": {"cell": {"a": 5.96, "c": 8.413}, "sites": [["Li", "4e", 0, 0, 0.2349], ["Li", "8g", 0.2317, 0.2317, 0], ["Cr", "2c", 0, 0.5, 0.25], ["Br", "2d", 0, 0.5, 0.75], ["O", "2a", 0, 0, 0], ["O", "8i", 0.2706, 0, 0.6308]], "relaxed_in": "r²SCAN+U (U = 1 eV on Cr)", "starting_structure": "a calculated one, made by putting other elements into a structure from the Materials Project or the Crystallography Open Database and relaxing it with the learned potential PET-OMat"}, "ground_state": {"method": "r²SCAN+U", "program": "our DFT code", "energy_above_hull_meV_per_atom": 7, "magnetic_order": "ferromagnetic", "kind_of_order_is_decided_in_this_method": false}, "notes_on_the_results": {"notes": ["The remaining notes are on the crystal's structure and ground state.", "The crystal's structure is within 0.1 Å of space group F-43m.", "The crystal's relaxation began in space group F-43m with 13 atoms in the primitive cell, and didn't keep that symmetry.", "The magnetic order is undecided, since the lowest states are too close to rank with confidence.", "The gap depends on the order: in r²SCAN+U and on the same k-points, another state, with opposed spins and no net moment, has a gap that is 0.08 eV wider.", "In our tests on oxides of tetravalent or pentavalent Cr, so narrow a gap in r²SCAN with a U was typically a quarter of HSE06's. So it may be several times too narrow, though the only one that we could set against measurement was too wide."]}, "run_times": {"this_property": ["Our DFT code, r²SCAN+U single point with Bader charges (13 atoms, 384 k-points, spin-polarised): 34 s on 4 vCPUs (AMD EPYC)."]}}